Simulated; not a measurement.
{"formula": "Na2Cd(SO4)2", "space_group": "C2/c", "property": "Seebeck coefficient against doping and temperature", "of": {"carriers": "holes"}, "method": {"name": "Boltzmann equation at a constant relaxation time, on r²SCAN's bands with spin–orbit coupling", "program": "The DFT code and BoltzTraP2 26.3.1", "known_error": "In our only tests with gaps over 1 eV in r²SCAN, on three oxides and TiCoSb, whose gaps reach 2.2 eV, it fell short of all 14 measured coefficients, typically by a third."}, "notes": ["BoltzTraP2 interpolated the bands from 153 k-points that symmetry leaves distinct, and misses further points near the edges by about 2 meV.", "Each mass is that of one parabolic band with as many holes and the same conductivity or Seebeck coefficient.", "The values without an axis are for grains of all orientations side by side. In so low a symmetry the axes are the conductivity's principal ones, which are found anew at each doping and temperature.", "While one sign of carrier conducts, the coefficient depends on how the relaxation time changes with energy, and not on its length. The second set of values has scattering in proportion to the density of states, which in doped crystals missed measurements by more, nearly always falling short, and sometimes had the wrong sign.", "Doping only moves the Fermi level in the static crystal's bands, which is crude at 10²¹ per cm³. Phonon drag and polarons are left out, and whether the crystal can be so doped or so heated isn't calculated.", "The remaining notes are on the crystal's structure and ground state.", "The gap in r²SCAN is typically 20 to 30% too narrow, by our tests."], "caution": "Some of these results are doubtful; see the notes after them.", "values": {"net_doping_per_cm3": [1e+18, 1e+19, 1e+20, 1e+21], "seebeck_coefficient_microvolt_per_K": {"300 K": [696, 498, 301, 119], "600 K": [760, 562, 364, 166], "900 K": [794, 595, 397, 198]}, "seebeck_coefficient_with_scattering_by_density_of_states_microvolt_per_K": {"300 K": [642, 444, 250, 83], "600 K": [723, 524, 327, 134], "900 K": [763, 564, 366, 168]}, "seebeck_coefficient_by_axis_microvolt_per_K": {"best conducting": {"300 K": [695, 497, 301, 120], "600 K": [762, 563, 365, 169], "900 K": [794, 596, 397, 198]}, "second": {"300 K": [696, 497, 301, 115], "600 K": [751, 553, 354, 153], "900 K": [784, 585, 387, 188]}, "third": {"300 K": [700, 502, 305, 126], "600 K": [774, 576, 378, 184], "900 K": [811, 612, 414, 217]}}, "conductivity_over_relaxation_time_1e18_per_ohm_m_s": {"300 K": [0.0082, 0.082, 0.81, 7.0], "600 K": [0.0059, 0.059, 0.58, 5.2], "900 K": [0.0041, 0.041, 0.41, 3.7]}, "conductivity_over_relaxation_time_by_axis_1e18_per_ohm_m_s": {"best conducting": {"300 K": [0.012, 0.12, 1.2, 11], "600 K": [0.009, 0.089, 0.88, 7.9], "900 K": [0.0063, 0.063, 0.62, 5.6]}, "second": {"300 K": [0.0086, 0.086, 0.85, 7.4], "600 K": [0.0059, 0.059, 0.58, 5.1], "900 K": [0.0039, 0.039, 0.39, 3.4]}, "third": {"300 K": [0.0036, 0.036, 0.36, 3.2], "600 K": [0.0028, 0.028, 0.28, 2.5], "900 K": [0.0021, 0.021, 0.21, 1.9]}}, "fermi_level_below_the_valence_band_top_eV": {"300 K": [-0.15, -0.09, -0.03, 0.05], "600 K": [-0.36, -0.24, -0.12, 0.02], "900 K": [-0.59, -0.41, -0.23, -0.04]}, "conductivity_mass_in_electron_masses": {"300 K": [3.4, 3.4, 3.5, 4.0], "600 K": [4.8, 4.8, 4.8, 5.5], "900 K": [6.9, 6.9, 6.9, 7.7]}, "seebeck_mass_in_electron_masses": {"300 K": [4.8, 4.8, 4.8, 4.5], "600 K": [3.9, 3.9, 3.9, 3.6], "900 K": [3.4, 3.4, 3.4, 3.2]}, "highest_power_factor_over_relaxation_time_1e10_W_per_m_K2_s": {"300 K": 11, "600 K": 15, "900 K": 14}, "doping_at_that_power_factor_per_cm3": {"300 K": 5e+20, "600 K": 8e+20, "900 K": 1e+21}, "seebeck_coefficient_at_that_power_factor_microvolt_per_K": {"300 K": 168, "600 K": 189, "900 K": 198}, "gap_of_these_bands_eV": 4.79}, "structure": {"cell": {"a": 10.005, "b": 8.211, "c": 8.606, "beta": 113.86}, "sites": [["Na", "8f", 0.1379, 0.0551, 0.436], ["Cd", "4e", 0, 0.5657, 0.25], ["S", "8f", 0.1895, 0.2866, 0.1883], ["O", "8f", 0.1157, 0.1283, 0.1336], ["O", "8f", 0.1363, 0.4106, 0.0524], ["O", "8f", 0.1497, 0.2288, 0.7527], ["O", "8f", 0.1587, 0.3461, 0.3348]], "relaxed_in": "r²SCAN", "starting_structure": "a measured one from the Crystallography Open Database"}, "ground_state": {"method": "r²SCAN", "program": "dft", "energy_above_hull_meV_per_atom": 0, "magnetic_order": "none"}, "notes_on_the_results": {"notes": ["The bands have a gap of 4.79 eV, against a gap of 4.79 eV without spin–orbit coupling.", "Within 0.3 eV of their top, the valence bands have maxima at a point near k = (0.77, 0, −0.54) (2 valleys) and at the zone-boundary point k = (1, 0, 0) (one valley, 0.28 eV lower). Here k is in the reciprocal axes of the conventional cell. Valleys with a barrier of under 15 meV between them count as one.", "The highest power factor is sought among the dopings of 10¹⁷ to 10²¹ per cm³ that give the coefficient the carriers' own sign, and leave the Fermi level within 0.5 eV of the gap. At 900 K it is still rising at one of those limits."]}, "run_times": {"this_property": ["r²SCAN+SOC single point with band energies, 3 runs (26 atoms, 32 k-points): from 33 s (bands at 44 k-points) to 2.0 min (bands at 113 k-points) on 16 vCPUs, summing to 3.3 min.", "BoltzTraP2, band interpolation and Boltzmann transport (26 atoms, 14 bands, 153 irreducible k-points): 5 s on 4 vCPUs (AMD EPYC).", "BoltzTraP2, band interpolation and search for valleys (26 atoms, 14 bands, 153 irreducible k-points): 2 s on 4 vCPUs (AMD EPYC).", "Together these used 53 vCPU-minutes."]}}